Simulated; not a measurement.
{"formula": "CuTaS2", "space_group": "P6_3/mmc", "property": "plasma frequency and Fermi velocity", "method": {"name": "r²SCAN", "program": "The DFT code and BoltzTraP2 26.3.1", "known_error": "In our tests on 28 metals, its plasma frequencies missed the measured ones by 13% in the median and were mostly too high, most of all in the magnets Fe and FeSn, at 1.7 and 2.6 times the measured."}, "notes": ["BoltzTraP2 interpolated the bands from 320 irreducible k-points. The sums over the Fermi surface are at 300 K, without spin–orbit coupling. The plasma frequency is Drude's, unscreened. All electrons are taken to have one mean free path λ, which isn't calculated. Correlations that make electrons heavier are left out.", "The remaining notes are on the crystal's structure and ground state.", "r²SCAN puts Cu's and Ag's filled d levels too high, so such a compound's gap is typically 0.6 to 1.1 eV too narrow, and can close."], "caution": "Some of these results are doubtful; see the notes after them.", "structure": {"cell": {"a": 3.328, "c": 14.78}, "sites": [["Cu", "2a", 0, 0, 0], ["Ta", "2c", "1/3", "2/3", 0.25], ["S", "4e", 0, 0, 0.1452]], "relaxed_in": "r²SCAN", "starting_structure": "a guess, made by putting other elements into a known structure and scaling its cell"}, "values": {"plasma_frequency_eV": 0.38, "rms_fermi_velocity_1e5_m_per_s": 2.01, "resistivity_times_mean_free_path_1e-16_ohm_m2": 752, "lowest_plasma_frequency_eV": 0.35, "highest_plasma_frequency_eV": 0.39, "resistivity_times_mean_free_path_along_best_axis_1e-16_ohm_m2": 666, "resistivity_times_mean_free_path_along_worst_axis_1e-16_ohm_m2": null}, "ground_state": {"method": "r²SCAN", "program": "dft", "energy_above_hull_meV_per_atom": 95, "magnetic_order": "none"}, "notes_on_the_results": {"notes": ["The plasma frequency is 0.39 eV in the ab plane and 0.35 along c, with a root mean square of 0.38. On their own k-mesh, these sums have 0.024 states per eV and atom at the Fermi level.", "The resistivity times λ is 666 × 10⁻¹⁶ Ω m² in the ab plane and 1000 along c, with a harmonic mean of 752. A product of over 999 isn't given as a value, since it is only rough, and the k-mesh's noise can make it far too low.", "In this method it has few carriers, whose number rests on a slight overlap of the bands, so these figures are only rough.", "The remaining notes are on the crystal's structure and ground state.", "Another structure of this formula, one from the Materials Project in space group P6_3mc, lies 43 meV per atom below the crystal."]}, "run_times": {"this_property": ["r²SCAN single point with band energies, 2 runs (8 atoms, 432 k-points): 9 s (bands at 72 k-points) and 11 s (bands at 132 k-points) on 4 vCPUs (AMD EPYC).", "r²SCAN single point with band energies, 3 runs (8 atoms, 432 k-points, bands at 320 k-points): 5 to 11 s each on 16 vCPUs, summing to 24 s.", "BoltzTraP2, band interpolation and Boltzmann transport, 3 runs (8 atoms, 3 bands): from 3 s (72 irreducible k-points) to 3 s (320 irreducible k-points) on 4 vCPUs (Intel Xeon), summing to 9 s.", "Together these used 8.3 vCPU-minutes."]}}